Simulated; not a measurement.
{"formula": "AsSeI", "space_group": "P2_1/c", "property": "lattice thermal conductivity", "of": {"temperature_K": 300}, "method": {"name": "the phonons' Boltzmann equation with three-phonon, four-phonon and isotope scattering, and wave-like tunnelling between branches, on forces from r²SCAN+rVV10", "program": "The DFT code, phono3py 4.13 and FourPhonon 1.3, with our own scripts for the force constants", "known_error": "In our test of r²SCAN+rVV10 near 300 K on 14 crystals of layers or chains, and none of molecules, it was typically a factor of 1.4 from the measured value, and mostly too high."}, "notes": ["The conductivity is a mean over directions, for the perfect lattice as it is at 0 K, whether or not that survives to this temperature.", "The force constants were fitted to the forces in 118 randomly displaced supercells, with Born charges found by perturbation theory with r²SCAN.", "Across weak bonds the value is the least sure: in three layered crystals, other random supercells moved it by 11 to 24%, and the ratio of the best direction to the worst by up to 37%.", "The strongest bonds set the cubic forces' share, which says little of a loosely held atom.", "The carriers' medians are weighted by the heat that each mode carries, and that of the free path needn't be the product of the other two. These medians follow whichever modes still carry the heat, so more scattering can raise them.", "The carriers' speed along a direction is only its part that way, and the figures that name no direction are of the mean.", "Branches are counted from the lowest at each wavevector.", "The phonons' mesh has 765 wavevectors, and a listed mode's share of the heat is that of all its equivalent wavevectors together. The modes nearest Γ also stand for the longer waves that the mesh misses, so their shares, and those of the lowest frequencies, depend on the mesh.", "Tunnelling between branches is in the conductivity, and is left out of the shares of the heat and of the medians.", "Wavevectors q are in the reciprocal axes of the conventional cell.", "The values leave out spin–orbit coupling.", "The remaining notes are on the crystal's structure and ground state.", "The gap in r²SCAN+rVV10 is typically 20 to 30% too narrow, by our tests."], "values": {"conductivity_W_per_m_K": 1.1, "conductivity_by_axis_W_per_m_K": {"a": 0.54, "b": 1.9, "c": 0.55}, "principal_conductivities_W_per_m_K": [0.46, 0.95, 1.9], "isotopically_pure_conductivity_W_per_m_K": 1.1, "conductivity_in_100_nm_grains_W_per_m_K": 0.92, "conductivity_by_axis_within_one_100_nm_grain_W_per_m_K": {"a": 0.44, "b": 1.7, "c": 0.42}, "frequency_below_which_heat_is_carried_in_100_nm_grains_cm-1": {"50%": 35, "90%": 78}, "percent_of_heat_by_the_lowest_three_branches_in_100_nm_grains": 55, "lattice_thermal_diffusivity_mm2_per_s": 0.83, "isochoric_heat_capacity_MJ_per_m3_K": 1.33, "heat_carriers": {"median_free_path_nm": 11, "median_speed_km_per_s": 1.3, "median_lifetime_ps": 8.1, "percent_of_heat_capacity_that_carries_half_the_heat": 2.8}, "heat_carriers_along_the_best_direction": {"median_speed_km_per_s": 1.2, "median_lifetime_ps": 6.9, "percent_of_heat_capacity_that_carries_half_the_heat": 2.9}, "heat_carriers_along_the_worst_direction": {"median_speed_km_per_s": 0.81, "median_lifetime_ps": 16, "percent_of_heat_capacity_that_carries_half_the_heat": 0.47}, "frequency_below_which_heat_is_carried_cm-1": {"50%": 31, "90%": 71}, "percent_of_heat_by_frequency_cm-1": {"0 to 20": 31, "20 to 40": 35, "40 to 60": 19, "60 to 80": 7, "80 to 100": 1, "100 to 120": 1, "120 to 140": 1, "over 140": 5}, "percent_of_heat_by_branch": {"1": 19, "2": 22, "3": 20, "4": 9, "5": 7, "6": 5, "7 to 36": 18}, "modes_that_carry_the_most_heat": [{"branch": 3, "at": "q = (1/9, 0, 0)", "equivalent_wavevectors": 2, "frequency_cm-1": 14, "speed_km_per_s": 2.7, "lifetime_ps": 45, "percent_of_heat": 1.9}, {"branch": 3, "at": "q = (0, 0, 1/5)", "equivalent_wavevectors": 2, "frequency_cm-1": 18, "speed_km_per_s": 2.6, "lifetime_ps": 34, "percent_of_heat": 1.3}, {"branch": 3, "at": "q = (1/9, 1/17, −1/5)", "equivalent_wavevectors": 4, "frequency_cm-1": 16, "speed_km_per_s": 2.4, "lifetime_ps": 23, "percent_of_heat": 1.2}, {"branch": 3, "at": "q = (1/9, 1/17, 0)", "equivalent_wavevectors": 4, "frequency_cm-1": 17, "speed_km_per_s": 2.4, "lifetime_ps": 22, "percent_of_heat": 1.2}, {"branch": 3, "at": "q = (1/9, 0, −1/5)", "equivalent_wavevectors": 2, "frequency_cm-1": 11, "speed_km_per_s": 2.0, "lifetime_ps": 52, "percent_of_heat": 1.2}, {"branch": 3, "at": "q = (0, 1/17, 0)", "equivalent_wavevectors": 2, "frequency_cm-1": 12, "speed_km_per_s": 2.5, "lifetime_ps": 31, "percent_of_heat": 1.0}, {"branch": 3, "at": "q = (0, 1/17, 1/5)", "equivalent_wavevectors": 4, "frequency_cm-1": 22, "speed_km_per_s": 2.3, "lifetime_ps": 19, "percent_of_heat": 0.9}, {"branch": 2, "at": "q = (1/9, 1/17, 0)", "equivalent_wavevectors": 4, "frequency_cm-1": 13, "speed_km_per_s": 1.7, "lifetime_ps": 33, "percent_of_heat": 0.9}], "heat_capacity_weighted_anharmonic_linewidth_percent_of_frequency": 1.9, "cubic_forces_at_classical_thermal_displacements_percent_of_harmonic": 18, "four_phonon_percent_of_heat_carrying_phonons_scattering": 10, "tunnelling_percent_of_conductivity": 6}, "structure": {"cell": {"a": 8.898, "b": 4.096, "c": 12.991, "beta": 130.44}, "sites": [["As", "4e", 0.2206, 0.1267, 0.3615], ["Se", "4e", 0.0882, 0.5453, 0.1852], ["I", "4e", 0.3588, -0.003, 0.0809]], "relaxed_in": "r²SCAN+rVV10", "starting_structure": "a measured one from the Crystallography Open Database"}, "ground_state": {"method": "r²SCAN+rVV10", "program": "dft", "energy_above_hull_meV_per_atom": 0, "magnetic_order": "none"}, "notes_on_the_results": {"notes": ["The direction of the lowest principal value lies 24° from a.", "The conductivity would be 14% higher without four-phonon scattering, and 6% lower in the relaxation-time approximation.", "Our own correction for the longest sound waves, which phono3py's mesh samples poorly, gives 8% of the conductivity.", "The grains' walls are taken to scatter every phonon. The conductivity in grains includes 0.07 W/(m K) of tunnelling, which was calculated again with the walls' scattering added to the modes' widths. The values by axis within one grain include tunnelling.", "Tunnelling isn't calculated again for the mean values without four-phonon scattering and with one isotope of each element, but is held at 0.07 W/(m K).", "By the fitted force constants, the lowest optical mode at Γ is 25 cm⁻¹, moving the atoms mostly along b, with 44% of its kinetic energy on I, 28% on As and 28% on Se; and the lowest mode of the waves that double the cell, at q = (1/2, 0, 1/2), is 17 cm⁻¹, with 44% of its kinetic energy on I, 28% on Se and 28% on As. Under 40 cm⁻¹ the fit can be off by tens of cm⁻¹, and can hide a weak instability. A mode can be low because its atoms are heavy, so these shares needn't show which atom is held most loosely.", "A separate calculation of its harmonic spectrum, by frozen waves, found no imaginary mode at its own wavevectors."]}, "run_times": {"this_property": ["Drawing of randomly displaced supercells: 1 s on 4 vCPUs (AMD EPYC).", "r²SCAN+rVV10 single point, 122 runs: from 10 s (48 atoms, 4 k-points) to 91 s (60 atoms, 18 k-points) on 16 vCPUs, summing to 44 min.", "r²SCAN DFPT permittivity and Born charges with their ground state (12 atoms, 48 k-points, further k-points of its own for the field's response): 29 s on 16 vCPUs (AMD EPYC).", "phono3py and FourPhonon, phonon Boltzmann transport with three-phonon scattering and randomly sampled four-phonon processes, after a fit of force constants to given forces (12 atoms, 765 three-phonon q-points): 6.8 min on 16 vCPUs (AMD EPYC).", "Together these used 14 vCPU-hours."]}}